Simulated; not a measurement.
{"series": "Ions by the loss of X from SiHBr2X, in the gas", "what_changes": "the ligand X", "about": "These values are gathered from the members' own records, and the series may have further members that aren't given here. A pair of members is compared in the methods that have both. The methods disagree on it if two put it in opposite orders, each by more than any stated margin, and it's otherwise too close to tell if one is within that margin. Signs are counted likewise. A percentage is null where the mean size is within the margin. Agreement between methods doesn't show that they're right.", "quantities": [{"quantity": "the threshold at 0 K of dissociative attachment, with the electron on what is lost, in eV", "methods_and_checks": ["A threshold is the least energy that an electron has to bring for the parts at rest, with no barrier or resonance calculated, and a negative one means that the step gives out energy. Single points in PySCF, in a triple-zeta basis with diffuse functions (quadruple zeta for CCSD(T)), on ωB97X-D3(BJ) structures, with a shared spin–orbit shift and, unless the value is vertical, zero-point energy. A member may never have been made. Each ion has the lowest form that any start reached. Other isomers weren't searched for, and may lie lower. Thresholds of attachment aren't checked against measurements."], "members": [{"member": "e⁻ + SiHFBr2 → SiHBr2 + F⁻ (X = F)", "ωB97M-V": 3.19, "PBE0-D3(BJ)": 3.01, "r²SCAN-D4": 3.04, "B2GP-PLYP-D3(BJ)": 3.08, "CCSD(T)": 3.2}, {"member": "e⁻ + SiHClBr2 → SiHBr2 + Cl⁻ (X = Cl)", "ωB97M-V": 1.09, "PBE0-D3(BJ)": 0.98, "r²SCAN-D4": 0.92, "B2GP-PLYP-D3(BJ)": 1.03, "CCSD(T)": 1.09}, {"member": "e⁻ + SiHBr2I → SiHBr2 + I⁻ (X = I)", "ωB97M-V": 0.11, "PBE0-D3(BJ)": 0.06, "r²SCAN-D4": -0.05, "B2GP-PLYP-D3(BJ)": 0.13, "CCSD(T)": 0.08}], "agreement": {"margin": 0.05, "all methods": {"on_each_member's_sign": {"agree": 2, "disagree": 0, "too_close_to_tell": 1}, "on_each_pair's_order": {"agree": 3, "disagree": 0}}, "PBE0-D3(BJ) against ωB97M-V": {"on_each_member's_sign": {"agree": 3, "disagree": 0}, "on_each_pair's_order": {"agree": 3, "disagree": 0}, "mean_difference": -0.113, "mean_absolute_difference_as_percent_of_the_mean_size": 7.7, "mean_absolute_difference_in_changes_between_members_as_percent_of_their_mean_size": 4.2}, "r²SCAN-D4 against ωB97M-V": {"on_each_member's_sign": {"agree": 2, "disagree": 0, "too_close_to_tell": 1}, "on_each_pair's_order": {"agree": 3, "disagree": 0}, "mean_difference": -0.16, "mean_absolute_difference_as_percent_of_the_mean_size": 10.9, "mean_absolute_difference_in_changes_between_members_as_percent_of_their_mean_size": 0.6}, "B2GP-PLYP-D3(BJ) against ωB97M-V": {"on_each_member's_sign": {"agree": 3, "disagree": 0}, "on_each_pair's_order": {"agree": 3, "disagree": 0}, "mean_difference": -0.05, "mean_absolute_difference_as_percent_of_the_mean_size": 4.3, "mean_absolute_difference_in_changes_between_members_as_percent_of_their_mean_size": 4.2}, "CCSD(T) against ωB97M-V": {"on_each_member's_sign": {"agree": 3, "disagree": 0}, "on_each_pair's_order": {"agree": 3, "disagree": 0}, "mean_difference": -0.00667, "mean_absolute_difference_as_percent_of_the_mean_size": 0.9, "mean_absolute_difference_in_changes_between_members_as_percent_of_their_mean_size": 1.3}}}, {"quantity": "the threshold at 0 K of dissociative ionisation, in eV", "methods_and_checks": ["A threshold is the least energy that an electron has to bring for the parts at rest, with no barrier or resonance calculated, and a negative one means that the step gives out energy. Single points in PySCF, in a triple-zeta basis with diffuse functions (quadruple zeta for CCSD(T)), on ωB97X-D3(BJ) structures, with a shared spin–orbit shift and, unless the value is vertical, zero-point energy. A member may never have been made. Each ion has the lowest form that any start reached. Other isomers weren't searched for, and may lie lower. The check that follows covers only the members that are marked as within it. On 16 measured thresholds of dissociative ionisation (of halomethanes, three hydrides and three carbonyls), ωB97M-V is off by a mean of 0.25 eV (2.1%), which passes the limit of 3% that was set beforehand, as do its trends."], "members": [{"member": "e⁻ + SiHFBr2 → SiHBr2⁺ + F + 2 e⁻ (X = F)", "ωB97M-V": 14.07, "PBE0-D3(BJ)": 13.94, "r²SCAN-D4": 14.08, "B2GP-PLYP-D3(BJ)": 14.02, "CCSD(T)": 14.16}, {"member": "e⁻ + SiHClBr2 → SiHBr2⁺ + Cl + 2 e⁻ (X = Cl)", "ωB97M-V": 12.23, "PBE0-D3(BJ)": 12.22, "r²SCAN-D4": 12.24, "B2GP-PLYP-D3(BJ)": 12.13, "CCSD(T)": 12.22}, {"member": "e⁻ + SiHBr2I → SiHBr2⁺ + I + 2 e⁻ (X = I)", "ωB97M-V": 10.59, "PBE0-D3(BJ)": 10.75, "r²SCAN-D4": 10.7, "B2GP-PLYP-D3(BJ)": 10.64, "CCSD(T)": 10.64}], "agreement": {"margin": 0.05, "all methods": {"on_each_member's_sign": {"agree": 3, "disagree": 0}, "on_each_pair's_order": {"agree": 3, "disagree": 0}}, "PBE0-D3(BJ) against ωB97M-V": {"on_each_member's_sign": {"agree": 3, "disagree": 0}, "on_each_pair's_order": {"agree": 3, "disagree": 0}, "mean_difference": 0.00667, "mean_absolute_difference_as_percent_of_the_mean_size": 0.8, "mean_absolute_difference_in_changes_between_members_as_percent_of_their_mean_size": 8.3}, "r²SCAN-D4 against ωB97M-V": {"on_each_member's_sign": {"agree": 3, "disagree": 0}, "on_each_pair's_order": {"agree": 3, "disagree": 0}, "mean_difference": 0.0433, "mean_absolute_difference_as_percent_of_the_mean_size": 0.4, "mean_absolute_difference_in_changes_between_members_as_percent_of_their_mean_size": 2.9}, "B2GP-PLYP-D3(BJ) against ωB97M-V": {"on_each_member's_sign": {"agree": 3, "disagree": 0}, "on_each_pair's_order": {"agree": 3, "disagree": 0}, "mean_difference": -0.0333, "mean_absolute_difference_as_percent_of_the_mean_size": 0.5, "mean_absolute_difference_in_changes_between_members_as_percent_of_their_mean_size": 4.3}, "CCSD(T) against ωB97M-V": {"on_each_member's_sign": {"agree": 3, "disagree": 0}, "on_each_pair's_order": {"agree": 3, "disagree": 0}, "mean_difference": 0.0433, "mean_absolute_difference_as_percent_of_the_mean_size": 0.4, "mean_absolute_difference_in_changes_between_members_as_percent_of_their_mean_size": 2.9}}}, {"quantity": "the threshold at 0 K of dissociative attachment, with the electron on what remains, in eV", "methods_and_checks": ["A threshold is the least energy that an electron has to bring for the parts at rest, with no barrier or resonance calculated, and a negative one means that the step gives out energy. Single points in PySCF, in a triple-zeta basis with diffuse functions (quadruple zeta for CCSD(T)), on ωB97X-D3(BJ) structures, with a shared spin–orbit shift and, unless the value is vertical, zero-point energy. A member may never have been made. Each ion has the lowest form that any start reached. Other isomers weren't searched for, and may lie lower. Thresholds of attachment aren't checked against measurements."], "members": [{"member": "e⁻ + SiHFBr2 → SiHBr2⁻ + F (X = F)", "ωB97M-V": 3.88, "PBE0-D3(BJ)": 3.79, "r²SCAN-D4": 3.98, "B2GP-PLYP-D3(BJ)": 3.96, "CCSD(T)": 3.97}, {"member": "e⁻ + SiHClBr2 → SiHBr2⁻ + Cl (X = Cl)", "ωB97M-V": 2.03, "PBE0-D3(BJ)": 2.06, "r²SCAN-D4": 2.14, "B2GP-PLYP-D3(BJ)": 2.07, "CCSD(T)": 2.03}, {"member": "e⁻ + SiHBr2I → SiHBr2⁻ + I (X = I)", "ωB97M-V": 0.4, "PBE0-D3(BJ)": 0.59, "r²SCAN-D4": 0.6, "B2GP-PLYP-D3(BJ)": 0.57, "CCSD(T)": 0.45}], "agreement": {"margin": 0.05, "all methods": {"on_each_member's_sign": {"agree": 3, "disagree": 0}, "on_each_pair's_order": {"agree": 3, "disagree": 0}}, "PBE0-D3(BJ) against ωB97M-V": {"on_each_member's_sign": {"agree": 3, "disagree": 0}, "on_each_pair's_order": {"agree": 3, "disagree": 0}, "mean_difference": 0.0433, "mean_absolute_difference_as_percent_of_the_mean_size": 4.9, "mean_absolute_difference_in_changes_between_members_as_percent_of_their_mean_size": 8.0}, "r²SCAN-D4 against ωB97M-V": {"on_each_member's_sign": {"agree": 3, "disagree": 0}, "on_each_pair's_order": {"agree": 3, "disagree": 0}, "mean_difference": 0.137, "mean_absolute_difference_as_percent_of_the_mean_size": 6.5, "mean_absolute_difference_in_changes_between_members_as_percent_of_their_mean_size": 2.9}, "B2GP-PLYP-D3(BJ) against ωB97M-V": {"on_each_member's_sign": {"agree": 3, "disagree": 0}, "on_each_pair's_order": {"agree": 3, "disagree": 0}, "mean_difference": 0.0967, "mean_absolute_difference_as_percent_of_the_mean_size": 4.6, "mean_absolute_difference_in_changes_between_members_as_percent_of_their_mean_size": 3.7}, "CCSD(T) against ωB97M-V": {"on_each_member's_sign": {"agree": 3, "disagree": 0}, "on_each_pair's_order": {"agree": 3, "disagree": 0}, "mean_difference": 0.0467, "mean_absolute_difference_as_percent_of_the_mean_size": 2.2, "mean_absolute_difference_in_changes_between_members_as_percent_of_their_mean_size": 2.6}}}]}